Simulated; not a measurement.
{"formula": "MoO2", "space_group": "P4_2/mnm", "property": "vacancy", "of": {"defect": "Mo vacancy", "charge": 0}, "method": {"name": "r²SCAN+U (U = 2.7 eV on Mo) supercell, relaxed in a fixed cell", "program": "dft"}, "notes": ["It is in a ferromagnetic supercell of 72 atoms that repeats every 9.3 Å.", "No start put an electron or a hole on a chosen atom, so a lower state in which one is trapped may have been missed.", "With a U, the energy of elemental Mo has a shift that is fitted to measured formation enthalpies.", "In the compound the chemical potential of Mo is at most its element's, and wherever it is lower, the vacancy costs less by as much.", "The remaining notes are on the crystal's structure and ground state.", "r²SCAN+U can choose the wrong magnetic order, or give one to a crystal that really has none."], "caution": "The crystal's structure or ground state is in some doubt; see the notes after the results.", "values": {"formation_energy_with_its_atom_put_in_its_element_eV": 5.02, "the_same_with_no_atom_moved_eV": 8.47, "element_as": "Mo's fitted energy", "change_of_net_moment_muB": -6.0}, "structure": {"cell": {"a": 4.655, "c": 3.201}, "sites": [["Mo", "2a", 0, 0, 0], ["O", "4f", 0.3033, 0.3033, 0]], "relaxed_in": "r²SCAN+U (U = 2.7 eV on Mo)", "starting_structure": "a calculated one from the Materials Project"}, "ground_state": {"method": "r²SCAN+U", "program": "dft", "energy_above_hull_meV_per_atom": 0, "magnetic_order": "ferromagnetic"}, "notes_on_the_results": {"notes": ["Relaxing moves the nearest atoms: 6 O by 0.11 to 0.32 Å outwards.", "A learned potential (PET-OMat) gave DFT its first guess, and found no other low minimum by pushing the atoms around this vacancy. From the undistorted crystal, DFT reached the same energy.", "The remaining notes are on the crystal's structure and ground state.", "Learned potentials relaxed some other structures of this formula and put them higher, and DFT didn't calculate them, so one may still be lower.", "The crystal comes out as a metal with its U, which suits insulators: a U favours moments, and an order of charges or orbitals that would open a gap can be missed.", "A U works against bonds between atoms of Mo or W, and favours moments in their place: in our tests with r²SCAN, it removed the pairs of MoO₂'s measured structure, and took the real La₂Mo₂O₇ from 9 to 67 meV per atom above the hull. Here such atoms have moments and lie near enough to bond, so those moments, the structure and any gap may be false, and the crystal may seem more stable than it is."]}, "run_times": {"this_property": ["The learned potential PET-OMat, relaxations of a supercell with a vacancy (71 atoms, 1 defect position): 70 s on 16 vCPUs (AMD EPYC).", "r²SCAN+U relaxation in a fixed cell, 3 runs (3×3×3 k-mesh, spin-polarised): from 55 s (72 atoms, 5 steps) to 2.2 min (71 atoms, 10 steps) on 16 vCPUs (AMD EPYC), summing to 4.4 min.", "r²SCAN+U single point, 2 runs (6 atoms, spin-polarised): 9 s (324 k-points) and 19 s (2,304 k-points) on 4 vCPUs (AMD EPYC).", "r²SCAN+U single point, 2 runs (71 atoms, spin-polarised): 35 s (3×3×3 k-mesh) and 3.0 min (192 k-points) on 16 vCPUs (AMD EPYC).", "Together these used 2.5 vCPU-hours.", "Its runs, timed or not, include those on the perfect crystal, but not any shared ones behind its element's energy."]}}